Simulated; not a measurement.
{"formula": "Sc8C4N", "space_group": "R-3m", "property": "dilute substitutional solute", "of": {"solute": "Fe"}, "method": {"name": "r²SCAN supercell, relaxed in a fixed cell and corrected for its strain", "program": "dft", "known_error": "In pure non-magnetic metals, plain r²SCAN missed 22 measured heats of solution by 0.13 eV on average and up to 0.5, 32 changes of volume by 0.6 Å³ and up to 3.8, with transition metals' the worst, and 18 bindings with a vacancy by 0.07 eV and up to 0.2, and all three heats at saturation were 0.3 to 0.7 eV too high; no compound was checked; no magnet was checked in this functional."}, "notes": ["One atom of Fe took the place of one of Sc or C or N in a ferromagnetic supercell of 52 atoms that repeats every 9.4 Å, and the atoms were relaxed in the fixed cell. Each of five unlike sites was calculated.", "An element's sites are numbered in the order in which the structure lists them.", "The remaining notes are on the crystal's structure and ground state.", "r²SCAN can give a metal moments that are too large, or that the real one lacks, and can choose the wrong order."], "caution": "Some of these results are doubtful; see the notes after them.", "structure": {"cell": {"a": 6.624, "c": 16.251}, "sites": [["Sc", "6c", 0, 0, 0.2607], ["Sc", "18h", 0.1608, 0.8392, 0.589], ["C", "3a", 0, 0, 0], ["C", "9e", 0.5, 0, 0], ["N", "3b", 0, 0, 0.5]], "relaxed_in": "r²SCAN", "starting_structure": "a calculated one from the Alexandria database"}, "values": {"replaces": "Sc", "site": ["Sc", "6c", 0, 0, 0.2607], "heat_of_solution_from_its_element_eV": 1.15, "chemical_potential_of_the_replaced_atom_for_that_heat_from_its_element_eV": -0.36, "heat_of_solution_at_saturation_eV": 1.22, "change_of_volume_Å3_per_solute_atom": -8.2, "solute_moment_μB": -3.0}, "ground_state": {"method": "r²SCAN", "program": "dft", "energy_above_hull_meV_per_atom": 36, "magnetic_order": "ferromagnetic", "kind_of_order_is_decided_in_this_method": false}, "notes_on_the_results": {"notes": ["Its heat of solution on Sc1 is 1.15 eV, counted from ferromagnetic bcc Fe (space group Im-3m). By these energies the host lies above a mixture of other phases, and so can't grow in equilibrium. The conditions that those would set stand in for its growth, with a chemical potential, counted from the element at 0 K, of −0.36 eV for Sc. The heat would be 1.88 eV on C1, 1.91 eV on N, 1.97 eV on Sc2 and 2.93 eV on C2. At saturation the heat on Sc1 is 1.22 eV, with chemical potentials, counted from the elements at 0 K, of −0.07 eV for Fe and −0.36 eV for Sc, in equilibrium with solid Sc₂C (structure by analogy), solid Sc₄C₃ from the Materials Project and solid ScFe₂ from the Materials Project. That heat depends on how stable solid Sc₂C really is, for which only a predicted structure was used. The higher the heat at saturation, the less dissolves. The host lies 36 meV per atom above its competing phases of other formulas, and is taken as level with them for the chemical potentials, which is a convention: setting them by the host and some of those phases could move a heat by many times that much. r²SCAN puts the magnetic metal Fe too low in energy beside many of its compounds, so a heat that is counted from it may be some tenths of an eV too high, above all where the solute loses its moment.", "With the Fe on Sc1, relaxing moves the nearest atoms: 3 C by 0.06 Å inwards. The Fe ends 0.24 Å off the site, and as nearest neighbours has 3 C at 2.07 Å. By the cell's stress and the host's bulk modulus, each atom of Fe would shrink the crystal by 8.2 Å³, or 52% of a mean atom's volume. For the fixed cell's strain, 0.02 eV has been taken off its energy there. The Fe has a moment of 2.99 μB, against the host's. It changes the crystal's net moment by −3.87 μB. The supercell loses most of its net moment, so a lone defect's effect on the moment may be very different.", "On C1 the Fe would change the volume by +12.3 Å³, has a moment of 2.08 μB along the host's, and has 6 Sc at 2.56 Å. On N it would change the volume by +15.8 Å³, has a moment of 1.81 μB along the host's, and has 6 Sc at 2.51 Å. On Sc2 it would change the volume by −6.5 Å³, has a moment of 2.82 μB against the host's, and has 3 C at 1.94 to 2.06 Å, 1 Sc at 2.88 Å and 1 N at 2.89 Å. On C2 it would change the volume by +6.1 Å³, ends 1.00 Å off the site, has a moment of 1.34 μB along the host's, and has 1 C at 2.00 Å and 2 Sc at 2.18 Å.", "No site between the atoms was calculated. Each cell was relaxed again after the Fe had been pushed 0.3 Å off its place, so that no symmetry could hold it. That lowered the cell's energy by 0.37 eV for the lone Fe on C2, and the results above are for that form. A lower form may still have been missed. Zero-point motion and the entropy of vibrations are left out."]}, "run_times": {"this_property": ["Choice of a supercell: 2 s on 16 vCPUs (Intel Xeon).", "r²SCAN single point (13 atoms, 784 k-points, spin-polarised): 79 s on 4 vCPUs (Intel Xeon Platinum 8375C).", "r²SCAN single point, 20 runs (spin-polarised): from 14 s (13 atoms, 784 k-points) to 9.6 min (52 atoms, 196 k-points) on 16 vCPUs, summing to 51 min.", "r²SCAN relaxation in a fixed cell, 16 runs (52 atoms, 3×3×3 k-mesh, spin-polarised): from 26 s (5 steps) to 7.2 min (6 steps) on 16 vCPUs, summing to 54 min.", "Together these used 28 vCPU-hours.", "Its runs, timed or not, include those on the perfect crystal, but not any shared ones behind its elements' energies and its competing phases."]}}